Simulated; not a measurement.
{"formula": "CsNaNpCl6", "space_group": "P-31c", "property": "orbital make-up of the electronic states", "method": {"name": "r²SCAN+U (U = 1 eV on Np), with Löwdin's projections of the states", "program": "dft", "known_error": "We haven't tested it with a U on an f shell, and without a U another choice of orbitals often changes a share by 10 to 60% of itself, and typically moves a centre by 0.1 eV, or by 0.3 for an early metal's d and 0.7 for a metal's p."}, "notes": ["The DFT code projects the states on free atoms' orbitals, made orthogonal by Löwdin's method, and our own script averages over energy, so counts and shares are approximate.", "A shell's centre is the mean energy of the middle 80% of its filled states, over all its element's atoms, and its marks are the means around their 10% and 90% points. Its count includes its share of the bonds, so a formally empty shell has one too.", "Energies are from the valence-band top, and states are counted down to −12 eV, or −17 for Cs 5p, Np 6d and Cl 3p. A shell may have gaps between its marks, so its centre is a mean and needn't be a level. Weight in a distant band can pull a mark far out, and the centre too.", "The U lowers the filled states of the shell that it acts on and raises the empty ones, so these figures depend on its size.", "In reality the 5f states of Np are much changed by spin–orbit coupling and by correlation, which are left out, so their figures are only a rough guide.", "The shares of the highest filled and the lowest empty state are means over any states that are degenerate with them. Those within 0.3 eV can differ, since a flatter band nearby can outweigh that state.", "The rest of the states lies in shells that aren't named, such as most elements' outer s, or in no orbital, as between the atoms. Most metals' empty p shells aren't projected on, so their neighbours' counts and shares take in part of that weight.", "The empty d shell of Cs isn't projected on, so the other atoms' shares take in part of that weight.", "The d shell of Np is wide enough to take in part of the neighbours' states, so its weight in the filled states can be too high.", "These states are calculated without spin–orbit coupling, which would split Cs 5p.", "The remaining notes are on the crystal's structure and ground state.", "The ground state's moments on neptunium are the spins alone, without the orbital moments that spin–orbit coupling brings. The real moments on neptunium, and their order, may be quite different, or they may vanish.", "With spin–orbit coupling a gap in r²SCAN+U is usually too narrow, so it needn't be nearer the real one than the gap without.", "r²SCAN+U can choose the wrong magnetic order, or give one to a crystal that really has none."], "caution": "The crystal's structure or ground state is in some doubt; see the notes after the results.", "structure": {"cell": {"a": 7.099, "c": 15.329}, "sites": [["Cs", "2b", 0, 0, 0], ["Na", "2c", "1/3", "2/3", 0.25], ["Np", "2d", "2/3", "1/3", 0.25], ["Cl", "12i", 0.0195, 0.378, 0.6516]], "relaxed_in": "r²SCAN+U (U = 1 eV on Np)", "starting_structure": "a calculated one from the Alexandria database"}, "values": {"filled_shells": {"Cs 5p": {"electrons_per_atom": 6.0, "centre_eV": -6.17, "lower_mark_eV": -6.2, "upper_mark_eV": -6.1}, "Np 6d": {"electrons_per_atom": 2.1, "centre_eV": null, "lower_mark_eV": null, "upper_mark_eV": -1.7}, "Np 5f": {"electrons_per_atom": 3.8, "centre_eV": -0.69, "lower_mark_eV": -1.5, "upper_mark_eV": 0.0}, "Cl 3p": {"electrons_per_atom": 5.5, "centre_eV": -1.41, "lower_mark_eV": -2.4, "upper_mark_eV": -0.6}}, "shares_within_0.3_eV_of_the_valence_band_top_percent": {"Np 5f": 62, "Cl 3p": 37, "the rest": 1}, "shares_within_0.3_eV_of_the_conduction_band_bottom_percent": {"Np 5f": 85, "Cl 3p": 13, "the rest": 2}, "shares_of_the_highest_filled_state_percent": {"Np 5f": 58, "Cl 3p": 41, "the rest": 1}, "shares_of_the_lowest_empty_state_percent": {"Np 5f": 86, "Cl 3p": 11, "the rest": 2}, "other_spins_edge_below_the_valence_band_top_eV": 0.62, "other_spins_edge_above_the_conduction_band_bottom_eV": 0.65, "top_and_bottom_have_opposite_spins": false}, "ground_state": {"method": "r²SCAN+U", "program": "dft", "energy_above_hull_meV_per_atom": 17, "magnetic_order": "ferromagnetic", "kind_of_order_is_decided_in_this_method": false}, "notes_on_the_results": {"notes": ["Part of Np 6d lies far down, among the s bands, which pull its lower mark down to −13.7 eV, and can pull its centre too, which comes out at −4.24 eV, so neither is given as a value.", "The highest energy at which Cs 5p holds most of the states is −6.12 eV, and the next band begins 3.45 eV above that.", "The remaining notes are on the crystal's structure and ground state.", "The magnetic order is undecided, since the lowest states are too close to rank with confidence. The spins lie 7.1 Å or more apart and hardly couple, so they would be paramagnetic at all but the lowest temperatures.", "The electrons with a U may settle in several states, and this is the lowest that a search found in this cell."]}, "run_times": {"this_property": ["r²SCAN+U single point with density of states (18 atoms, 48 k-points, 324-point k-mesh for the density of states, spin-polarised): 1.7 min on 16 vCPUs (Intel Xeon)."]}}